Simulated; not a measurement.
{"material": "Ti₂Pd on Si(110)", "family": "metallic compounds on silicon and germanium", "design": {"semiconductor": "Si", "face": "(110)", "contact": "Ti2Pd"}, "name": "Ti₂Pd on Si(110)", "semiconductor": "Si", "semiconductor_face": "(110)", "contact": "Ti2Pd", "contact_structure": "relaxed from COD 1522585", "contact_space_group": "I4/mmm", "spin": "none, so any magnetic order is left out", "terminating_element": null, "segregated_element": null, "method": "Periodic cells of alternating semiconductor and contact, each with two interfaces and its own orientation of the contact, which takes the strain. The learned potential PET-MAD chose each cell's endings and arrangement. Our DFT code then relaxed all but the semiconductor's middle in r²SCAN (PAW, 480 eV). A barrier joins r²SCAN's Fermi level to the bulk's HSE06 band edges through the electrostatic potential in that middle, with spin–orbit coupling in the valence edge. It and the interface energy are means of the cell's two interfaces. The interface energy is against the bulk semiconductor and the strained contact, whose strain energy is the learned potential's, at the chemical potentials given, which are in the middle of any range that is left free, and against the pure element for any added atoms. That with no reservoir has each cell at the potentials that favour it least, of those that the two crystals allow. A relaxation has settled once its forces are under 0.12 eV/Å and the next step promises under 0.03 eV, or once they are under 0.35 eV/Å and two steps have gained under 0.03 eV.", "check_against_measurements": {"summary": "This method failed its comparison with measurements on such contacts. Against published barriers of 12 compound contacts on Si and Ge, half of them sputtered nitrides and most with one reading, it was 0.30 eV off (root mean square). The difference between two contacts was 0.36 eV off, which is worse than the 0.26 eV of predicting none, and had the right sign in only 7 of 18 pairs that differ by 0.2 eV or more. Three of the nitrides, including the worst miss, had an amorphous layer at the interface, which the calculation lacks, but it fails without them too. SiGe and interface energies are unchecked. So these values are this method's, and aren't known to be a real contact's.", "properties": {}}, "notes": ["every interface is clean and at 0 K; the search lets the outer 3 to 4 Å of each crystal mix, which for a reactive metal can take up most or all of the contact, as that may be only 11 Å thick", "the search is short and can miss the lowest arrangement, and the barriers have no image lowering or band bending", "the k-mesh is shifted to leave out the zone's centre, so states at a band's very edge aren't sampled; a negative barrier means that the Fermi level lies in the band, and its size is rough", "VASP supplied the band edges' small steps from the k-mesh to the true extrema, and the spin–orbit shift"], "caution": "Some of these results are doubtful; see the notes after them.", "electron_barrier_eV": 0.37, "hole_barrier_eV": 0.75, "hse06_band_gap_eV": 1.12, "interface_energy_J_per_m2": 0.1, "interface_energy_with_no_reservoir_J_per_m2": 0.2, "values_are": "means over the cells", "cells_without_a_result": 0, "barrier_standard_error_eV": 0.07, "barrier_standard_error_is": "from the 0.14 eV by which such a contact's cells usually scatter", "chemical_potentials_against_the_elements_eV": {"Si": 0.0, "Ti": -0.35, "Pd": -0.7}, "cells": [{"contact_face": "(001)", "contact_strains_percent": [1.3, -4.5], "area_angstrom2": 83.7, "formula": "Pd27Si117Ti58", "electron_barrier_eV": 0.39, "hole_barrier_eV": 0.73, "interface_energy_J_per_m2": -0.12, "rough_electron_barriers_at_the_semiconductors_upper_and_lower_faces_from_the_field_in_its_middle_eV": [0.45, 0.33], "k_mesh": [4, 2, 1], "largest_force_eV_per_angstrom": 0.059, "relaxation_settled": true, "thickest_mixed_layer_angstrom": 3.1, "contact_atoms": 85, "contact_atoms_over_3.6_angstrom_from_the_semiconductors": 42, "structure_from_the_learned_potential": {"lattice_angstrom": [[3.846, 5.44, 0.0], [-11.539, 5.44, 0.0], [5.196, -3.467, 43.207]], "species": ["Pd", "Pd", "Pd", "Pd", "Pd", "Pd", "Pd", "Pd", "Pd", "Si", "Si", "Ti", "Ti", "Ti", "Ti", "Si", "Si", "Ti", "Si", "Ti", "Ti", "Si", "Si", "Si", "Si", "Ti", "Si", "Ti", "Si", "Ti", "Ti", "Si", "Si", "Si", "Si", "Si", "Si", "Si", "Si", "Si", "Si", "Si", "Si", "Si", "Si", "Si", "Si", "Si", "Si", "Si", "Si", "Si", "Si", "Si", "Si", "Si", "Si", "Si", "Si", "Si", "Si", "Si", "Si", "Si", "Si", "Si", "Si", "Si", "Si", "Si", "Si", "Si", "Si", "Si", "Si", "Si", "Si", "Si", "Si", "Si", "Si", "Si", "Si", "Si", "Si", "Si", "Si", "Si", "Si", "Si", "Si", "Si", "Si", "Si", "Si", "Si", "Si", "Si", "Si", "Si", "Si", "Si", "Si", "Si", "Si", "Si", "Si", "Si", "Si", "Si", "Si", "Si", "Si", "Si", "Si", "Si", "Si", "Si", "Si", "Si", "Si", "Si", "Si", "Si", "Si", "Si", "Si", "Si", "Si", "Si", "Ti", "Si", "Si", "Ti", "Si", "Ti", "Ti", "Ti", "Si", "Si", "Ti", "Ti", "Ti", "Si", "Ti", "Ti", "Ti", "Si", "Pd", "Pd", "Pd", "Pd", "Pd", "Pd", "Pd", "Pd", "Pd", "Ti", "Ti", "Ti", "Ti", "Ti", "Ti", "Ti", "Ti", "Ti", "Ti", "Ti", "Ti", "Ti", "Ti", "Ti", "Ti", "Ti", "Ti", "Pd", "Pd", "Pd", "Pd", "Pd", "Pd", "Pd", "Pd", "Pd", "Ti", "Ti", "Ti", "Ti", "Ti", "Ti", "Ti", "Ti", "Ti", "Ti", "Ti", "Ti", "Ti", "Ti", "Ti", "Ti", "Ti", "Ti"], "cartesian_positions_angstrom": [[-1.78, 3.714, -16.091], [1.384, 5.749, -15.985], [-7.733, 4.117, -15.967], [-7.195, 7.802, -15.844], [-10.498, 5.1, -15.828], [-1.41, 6.449, -15.837], [1.556, 2.7, -15.767], [-4.613, 6.628, -15.185], [-4.748, 3.788, -15.259], [-2.893, 2.346, -14.588], [-2.85, 7.943, -14.357], [-7.322, 5.854, -14.255], [-0.239, 3.089, -13.932], [2.871, 5.662, -13.965], [-2.445, 5.086, -13.719], [-10.033, 6.416, -13.83], [0.122, 5.626, -13.679], [-5.434, 9.073, -13.623], [-4.988, 5.168, -13.234], [-8.395, 8.319, -13.316], [-4.725, 2.346, -12.533], [-6.905, 4.006, -12.419], [-6.288, 7.131, -12.193], [-2.13, 2.07, -12.363], [-7.158, 10.172, -12.047], [-3.697, 7.013, -11.919], [-0.906, 4.232, -11.691], [-8.617, 5.942, -11.752], [-3.39, 4.276, -11.454], [1.646, 5.038, -11.586], [0.319, 1.789, -11.509], [-4.785, 9.001, -10.871], [-8.858, 8.392, -10.844], [-5.776, 6.809, -9.768], [-1.84, 7.063, -9.87], [-1.857, 1.45, -9.752], [-0.086, 5.497, -9.689], [-7.858, 10.662, -9.664], [-3.716, 5.596, -9.571], [-9.652, 6.711, -9.391], [-7.696, 5.337, -9.442], [-5.784, 8.102, -7.74], [-5.72, 2.755, -7.783], [-1.921, 2.733, -7.749], [-0.01, 4.123, -7.744], [-3.818, 4.142, -7.707], [-7.68, 9.482, -7.651], [1.9, 2.755, -7.606], [-7.692, 3.992, -7.588], [-5.77, 6.782, -5.781], [-1.895, 6.833, -5.817], [-9.625, 6.797, -5.732], [-1.933, 1.369, -5.799], [-7.704, 5.439, -5.738], [-3.818, 5.463, -5.766], [-11.544, 5.451, -5.764], [-0.007, 5.437, -5.783], [-7.693, 4.08, -3.846], [-3.846, 4.08, -3.846], [-7.693, 9.519, -3.846], [0.0, 4.08, -3.846], [-5.77, 8.159, -3.846], [-5.77, 2.72, -3.846], [-9.616, 8.159, -3.846], [-1.923, 2.72, -3.846], [-5.77, 6.8, -1.923], [-1.923, 6.8, -1.923], [-9.616, 6.8, -1.923], [-1.923, 1.36, -1.923], [-7.693, 5.44, -1.923], [-3.846, 5.44, -1.923], [-11.539, 5.44, -1.923], [0.0, 5.44, -1.923], [-7.693, 4.08, 0.0], [-3.846, 4.08, 0.0], [-7.693, 9.519, 0.0], [0.0, 4.08, 0.0], [-5.77, 8.159, 0.0], [-5.77, 2.72, 0.0], [-9.616, 8.159, 0.0], [-1.923, 2.72, 0.0], [-5.77, 6.8, 1.923], [-1.923, 6.8, 1.923], [-9.616, 6.8, 1.923], [-1.923, 1.36, 1.923], [-7.693, 5.44, 1.923], [-3.846, 5.44, 1.923], [-11.539, 5.44, 1.923], [0.0, 5.44, 1.923], [-7.693, 4.08, 3.846], [-3.846, 4.08, 3.846], [-7.693, 9.519, 3.846], [0.0, 4.08, 3.846], [-5.77, 8.159, 3.846], [-5.77, 2.72, 3.846], [-9.616, 8.159, 3.846], [-1.923, 2.72, 3.846], [-5.769, 6.803, 5.779], [-1.93, 6.791, 5.757], [-9.622, 6.811, 5.796], [-1.922, 1.351, 5.764], [-7.699, 5.449, 5.767], [-3.854, 5.438, 5.751], [-11.537, 5.436, 5.766], [-0.004, 5.431, 5.794], [-3.863, 4.053, 7.642], [-7.69, 9.497, 7.674], [-1.925, 2.717, 7.678], [-5.794, 2.713, 7.67], [-5.76, 8.157, 7.714], [-7.704, 4.105, 7.699], [-0.002, 4.082, 7.746], [1.91, 2.715, 7.756], [-3.868, 5.393, 9.554], [-7.661, 10.868, 9.574], [-1.922, 1.304, 9.564], [-1.952, 6.758, 9.565], [-7.718, 5.499, 9.611], [-5.756, 6.794, 9.654], [-0.021, 5.414, 9.714], [-9.642, 6.86, 9.748], [-1.866, 2.676, 11.444], [-7.706, 9.49, 11.454], [-3.85, 3.99, 11.444], [-1.984, 8.114, 11.477], [-7.69, 4.143, 11.514], [-5.721, 8.078, 11.66], [1.857, 2.707, 11.793], [-0.051, 4.308, 11.834], [-3.029, 6.762, 13.1], [-5.213, 5.304, 13.192], [-11.346, 5.412, 13.356], [-1.764, 1.398, 13.451], [-2.204, 4.21, 13.493], [-7.81, 5.385, 13.493], [-7.665, 8.118, 13.651], [-0.533, 6.842, 13.727], [0.526, 2.552, 14.114], [-5.054, 7.825, 14.232], [-4.254, 3.721, 15.036], [-6.778, 3.489, 15.118], [-9.633, 4.796, 15.165], [2.309, 4.823, 15.268], [-0.523, 4.893, 15.463], [-3.179, 6.048, 15.455], [-6.626, 6.335, 15.538], [-1.964, 2.569, 15.679], [-9.176, 7.414, 15.782], [-1.079, 7.255, 16.496], [-7.416, 8.739, 16.7], [0.267, 0.722, 16.814], [-4.722, 7.809, 16.87], [0.743, 3.457, 17.082], [-5.037, 4.746, 17.191], [1.359, 6.232, 17.344], [-7.99, 5.123, 17.311], [-2.135, 4.392, 17.404], [-9.327, 7.126, 18.652], [-5.977, 9.557, 18.766], [-6.33, 6.622, 18.706], [-0.864, 2.258, 18.805], [2.735, 4.642, 18.738], [-3.832, 2.86, 18.777], [-0.426, 5.363, 18.883], [-6.757, 3.423, 18.75], [-3.39, 6.106, 18.768], [0.922, 3.47, 20.504], [-11.027, 5.934, 20.573], [-7.628, 8.31, 20.587], [-2.155, 4.154, 20.546], [1.322, 6.485, 20.574], [-5.079, 4.775, 20.515], [-1.692, 7.16, 20.666], [-8.029, 5.343, 20.489], [-4.678, 7.754, 20.616], [-0.413, 5.324, 22.266], [-0.874, 2.327, 22.13], [2.609, 4.687, 22.224], [-3.394, 5.939, 22.36], [-3.81, 2.928, 22.236], [-6.323, 6.508, 22.366], [-6.784, 3.571, 22.208], [-9.293, 7.097, 22.27], [-5.885, 9.578, 22.25], [0.857, 3.461, 23.827], [-11.098, 5.948, 23.856], [-7.636, 8.359, 23.922], [-2.106, 4.073, 23.955], [1.353, 6.527, 23.945], [-5.072, 4.65, 24.019], [-1.638, 7.186, 24.026], [-8.071, 5.321, 23.994], [-4.596, 7.809, 24.008], [-0.362, 5.205, 25.641], [-0.783, 2.25, 25.828], [2.632, 4.648, 25.662], [-3.346, 5.986, 25.77], [-3.684, 2.859, 25.85], [-6.336, 6.503, 25.61], [-6.79, 3.543, 25.96], [-9.516, 7.236, 25.707], [-5.985, 9.668, 25.723]]}, "structure_relaxed_in_r2scan": {"lattice_angstrom": [[3.846, 5.44, 0.0], [-11.539, 5.44, 0.0], [5.243, -3.395, 43.15]], "species": ["Pd", "Pd", "Pd", "Pd", "Pd", "Pd", "Pd", "Pd", "Pd", "Si", "Si", "Ti", "Ti", "Ti", "Ti", "Si", "Si", "Ti", "Si", "Ti", "Ti", "Si", "Si", "Si", "Si", "Ti", "Si", "Ti", "Si", "Ti", "Ti", "Si", "Si", "Si", "Si", "Si", "Si", "Si", "Si", "Si", "Si", "Si", "Si", "Si", "Si", "Si", "Si", "Si", "Si", "Si", "Si", "Si", "Si", "Si", "Si", "Si", "Si", "Si", "Si", "Si", "Si", "Si", "Si", "Si", "Si", "Si", "Si", "Si", "Si", "Si", "Si", "Si", "Si", "Si", "Si", "Si", "Si", "Si", "Si", "Si", "Si", "Si", "Si", "Si", "Si", "Si", "Si", "Si", "Si", "Si", "Si", "Si", "Si", "Si", "Si", "Si", "Si", "Si", "Si", "Si", "Si", "Si", "Si", "Si", "Si", "Si", "Si", "Si", "Si", "Si", "Si", "Si", "Si", "Si", "Si", "Si", "Si", "Si", "Si", "Si", "Si", "Si", "Si", "Si", "Si", "Si", "Si", "Si", "Si", "Si", "Ti", "Si", "Si", "Ti", "Si", "Ti", "Ti", "Ti", "Si", "Si", "Ti", "Ti", "Ti", "Si", "Ti", "Ti", "Ti", "Si", "Pd", "Pd", "Pd", "Pd", "Pd", "Pd", "Pd", "Pd", "Pd", "Ti", "Ti", "Ti", "Ti", "Ti", "Ti", "Ti", "Ti", "Ti", "Ti", "Ti", "Ti", "Ti", "Ti", "Ti", "Ti", "Ti", "Ti", "Pd", "Pd", "Pd", "Pd", "Pd", "Pd", "Pd", "Pd", "Pd", "Ti", "Ti", "Ti", "Ti", "Ti", "Ti", "Ti", "Ti", "Ti", "Ti", "Ti", "Ti", "Ti", "Ti", "Ti", "Ti", "Ti", "Ti"], "cartesian_positions_angstrom": [[-1.73, 3.598, -16.074], [1.328, 5.621, -15.885], [-7.81, 4.055, -15.955], [-7.314, 7.781, -15.854], [-10.598, 5.096, -15.788], [-1.425, 6.361, -15.875], [1.386, 2.629, -15.797], [-4.68, 6.611, -15.314], [-4.75, 3.741, -15.271], [-2.88, 2.341, -14.518], [-2.883, 7.84, -14.334], [-7.341, 5.825, -14.284], [-0.226, 3.187, -13.849], [2.826, 5.791, -13.886], [-2.469, 5.086, -13.705], [-10.002, 6.43, -13.823], [0.073, 5.708, -13.574], [-5.402, 9.081, -13.619], [-4.995, 5.187, -13.271], [-8.35, 8.369, -13.363], [-4.726, 2.432, -12.514], [-6.902, 3.97, -12.454], [-6.272, 7.092, -12.237], [-2.148, 2.107, -12.227], [-7.142, 10.214, -12.083], [-3.72, 7.003, -11.854], [-0.914, 4.208, -11.62], [-8.594, 5.96, -11.768], [-3.351, 4.29, -11.421], [1.612, 5.068, -11.531], [0.302, 1.748, -11.46], [-4.815, 9.045, -10.881], [-8.835, 8.4, -10.868], [-5.775, 6.806, -9.786], [-1.815, 7.079, -9.852], [-1.878, 1.421, -9.716], [-0.128, 5.467, -9.652], [-7.85, 10.662, -9.708], [-3.701, 5.621, -9.532], [-9.604, 6.732, -9.414], [-7.653, 5.332, -9.459], [-5.783, 8.088, -7.75], [-5.724, 2.758, -7.766], [-1.93, 2.723, -7.736], [-0.007, 4.09, -7.732], [-3.826, 4.148, -7.688], [-7.658, 9.513, -7.669], [1.936, 2.756, -7.614], [-7.704, 3.992, -7.598], [-5.773, 6.785, -5.781], [-1.892, 6.833, -5.811], [-9.611, 6.802, -5.733], [-1.933, 1.359, -5.792], [-7.697, 5.432, -5.744], [-3.819, 5.468, -5.754], [-11.532, 5.457, -5.765], [-0.007, 5.427, -5.782], [-7.693, 4.08, -3.846], [-3.846, 4.08, -3.846], [-7.693, 9.519, -3.846], [0.0, 4.08, -3.846], [-5.77, 8.159, -3.846], [-5.77, 2.72, -3.846], [-9.616, 8.159, -3.846], [-1.923, 2.72, -3.846], [-5.77, 6.8, -1.923], [-1.923, 6.8, -1.923], [-9.616, 6.8, -1.923], [-1.923, 1.36, -1.923], [-7.693, 5.44, -1.923], [-3.846, 5.44, -1.923], [-11.539, 5.44, -1.923], [0.0, 5.44, -1.923], [-7.693, 4.08, 0.0], [-3.846, 4.08, 0.0], [-7.693, 9.519, 0.0], [0.0, 4.08, 0.0], [-5.77, 8.159, 0.0], [-5.77, 2.72, 0.0], [-9.616, 8.159, 0.0], [-1.923, 2.72, 0.0], [-5.77, 6.8, 1.923], [-1.923, 6.8, 1.923], [-9.616, 6.8, 1.923], [-1.923, 1.36, 1.923], [-7.693, 5.44, 1.923], [-3.846, 5.44, 1.923], [-11.539, 5.44, 1.923], [0.0, 5.44, 1.923], [-7.693, 4.08, 3.846], [-3.846, 4.08, 3.846], [-7.693, 9.519, 3.846], [0.0, 4.08, 3.846], [-5.77, 8.159, 3.846], [-5.77, 2.72, 3.846], [-9.616, 8.159, 3.846], [-1.923, 2.72, 3.846], [-5.772, 6.808, 5.784], [-1.935, 6.795, 5.761], [-9.616, 6.818, 5.801], [-1.918, 1.353, 5.764], [-7.7, 5.446, 5.771], [-3.858, 5.434, 5.757], [-11.532, 5.439, 5.766], [-0.005, 5.436, 5.793], [-3.861, 4.047, 7.651], [-7.683, 9.515, 7.682], [-1.916, 2.719, 7.678], [-5.803, 2.717, 7.671], [-5.761, 8.159, 7.723], [-7.711, 4.118, 7.71], [0.006, 4.087, 7.742], [1.922, 2.723, 7.76], [-3.874, 5.383, 9.562], [-7.639, 10.894, 9.579], [-1.911, 1.319, 9.574], [-1.956, 6.759, 9.56], [-7.725, 5.504, 9.629], [-5.76, 6.794, 9.659], [-0.015, 5.428, 9.707], [-9.634, 6.903, 9.774], [-1.841, 2.718, 11.445], [-7.664, 9.513, 11.458], [-3.849, 3.997, 11.469], [-1.981, 8.11, 11.475], [-7.701, 4.139, 11.53], [-5.697, 8.055, 11.674], [1.874, 2.773, 11.819], [-0.031, 4.379, 11.852], [-2.999, 6.709, 13.072], [-5.191, 5.338, 13.199], [-11.245, 5.46, 13.355], [-1.716, 1.378, 13.448], [-2.186, 4.168, 13.508], [-7.828, 5.432, 13.489], [-7.596, 8.158, 13.65], [-0.475, 6.694, 13.734], [0.498, 2.646, 14.105], [-5.038, 7.812, 14.227], [-4.253, 3.661, 15.001], [-6.778, 3.516, 15.117], [-9.62, 4.68, 15.21], [2.357, 4.853, 15.232], [-0.491, 4.909, 15.529], [-3.261, 6.049, 15.437], [-6.673, 6.391, 15.557], [-1.949, 2.546, 15.693], [-9.196, 7.377, 15.734], [-1.12, 7.248, 16.526], [-7.532, 8.733, 16.81], [0.294, 0.704, 16.869], [-4.777, 7.779, 16.864], [0.793, 3.414, 17.079], [-5.031, 4.706, 17.145], [1.364, 6.212, 17.328], [-7.975, 5.083, 17.304], [-2.119, 4.42, 17.373], [-9.305, 7.109, 18.636], [-5.974, 9.54, 18.787], [-6.327, 6.587, 18.744], [-0.844, 2.285, 18.767], [2.709, 4.668, 18.772], [-3.838, 2.864, 18.76], [-0.424, 5.364, 18.88], [-6.77, 3.412, 18.77], [-3.405, 6.051, 18.807], [0.912, 3.473, 20.487], [-11.021, 5.942, 20.543], [-7.658, 8.306, 20.581], [-2.133, 4.117, 20.545], [1.337, 6.515, 20.555], [-5.09, 4.742, 20.518], [-1.674, 7.154, 20.667], [-8.051, 5.328, 20.482], [-4.676, 7.753, 20.625], [-0.39, 5.318, 22.248], [-0.832, 2.307, 22.17], [2.609, 4.701, 22.181], [-3.389, 5.91, 22.283], [-3.791, 2.903, 22.244], [-6.36, 6.527, 22.299], [-6.784, 3.558, 22.198], [-9.34, 7.111, 22.267], [-5.929, 9.583, 22.223], [0.878, 3.486, 23.838], [-11.094, 5.943, 23.882], [-7.651, 8.369, 23.9], [-2.11, 4.083, 23.942], [1.344, 6.525, 23.936], [-5.072, 4.659, 23.959], [-1.652, 7.163, 23.98], [-8.087, 5.331, 23.946], [-4.61, 7.795, 23.921], [-0.392, 5.259, 25.608], [-0.806, 2.281, 25.774], [2.638, 4.664, 25.668], [-3.395, 5.976, 25.714], [-3.72, 2.868, 25.8], [-6.319, 6.528, 25.532], [-6.803, 3.52, 25.83], [-9.472, 7.207, 25.702], [-5.947, 9.626, 25.688]]}}, {"contact_face": "(101)", "contact_strains_percent": [5.7, -1.9], "area_angstrom2": 83.7, "formula": "Pd22Si106Ti46", "electron_barrier_eV": 0.42, "hole_barrier_eV": 0.7, "interface_energy_J_per_m2": 0.12, "rough_electron_barriers_at_the_semiconductors_upper_and_lower_faces_from_the_field_in_its_middle_eV": [0.34, 0.5], "k_mesh": [6, 2, 1], "largest_force_eV_per_angstrom": 0.09, "relaxation_settled": true, "thickest_mixed_layer_angstrom": 2.3, "contact_atoms": 68, "contact_atoms_over_3.6_angstrom_from_the_semiconductors": 29, "structure_from_the_learned_potential": {"lattice_angstrom": [[0.0, 5.44, 0.0], [-15.386, 0.0, 0.0], [1.102, -0.746, 37.432]], "species": ["Ti", "Ti", "Ti", "Ti", "Ti", "Ti", "Ti", "Ti", "Ti", "Ti", "Pd", "Pd", "Pd", "Pd", "Pd", "Si", "Si", "Si", "Ti", "Ti", "Si", "Si", "Ti", "Si", "Si", "Ti", "Ti", "Ti", "Pd", "Si", "Si", "Si", "Si", "Si", "Si", "Si", "Si", "Si", "Si", "Si", "Si", "Si", "Si", "Si", "Si", "Si", "Si", "Si", "Si", "Si", "Si", "Si", "Si", "Si", "Si", "Si", "Si", "Si", "Si", "Si", "Si", "Si", "Si", "Si", "Si", "Si", "Si", "Si", "Si", "Si", "Si", "Si", "Si", "Si", "Si", "Si", "Si", "Si", "Si", "Si", "Si", "Si", "Si", "Si", "Si", "Si", "Si", "Si", "Si", "Si", "Si", "Si", "Si", "Si", "Si", "Si", "Si", "Si", "Si", "Si", "Si", "Si", "Si", "Si", "Si", "Si", "Si", "Si", "Si", "Si", "Si", "Si", "Si", "Si", "Si", "Si", "Si", "Si", "Si", "Si", "Si", "Ti", "Si", "Ti", "Si", "Ti", "Pd", "Si", "Si", "Ti", "Ti", "Si", "Si", "Si", "Ti", "Ti", "Ti", "Ti", "Ti", "Pd", "Pd", "Pd", "Pd", "Pd", "Ti", "Ti", "Ti", "Ti", "Ti", "Ti", "Ti", "Ti", "Ti", "Ti", "Pd", "Pd", "Pd", "Pd", "Pd", "Ti", "Ti", "Ti", "Ti", "Ti", "Ti", "Ti", "Ti", "Ti", "Ti", "Pd", "Pd", "Pd", "Pd", "Pd"], "cartesian_positions_angstrom": [[-15.138, 3.061, -15.246], [-9.101, 0.971, -15.139], [-12.163, 2.007, -15.247], [-2.958, 4.469, -15.094], [-6.072, 0.069, -15.037], [-11.186, 4.976, -14.152], [-14.263, 0.637, -14.167], [-8.192, 3.993, -13.949], [-1.964, 1.902, -14.001], [-5.161, 3.123, -13.727], [-10.455, 2.261, -13.33], [-0.803, 4.43, -13.365], [-13.284, 3.556, -13.402], [-7.55, 1.579, -13.153], [-4.237, 0.573, -13.05], [-2.981, 3.995, -12.541], [-6.407, 5.082, -12.444], [-15.197, 2.236, -12.359], [-12.452, 0.945, -11.978], [-9.225, -0.015, -11.733], [-11.413, 3.894, -11.668], [-14.717, 5.207, -11.66], [-1.823, 0.656, -11.462], [-9.18, 2.797, -11.437], [-4.026, 2.235, -11.245], [-6.74, 3.164, -10.956], [-4.426, 4.826, -10.467], [-1.444, 3.25, -10.567], [-13.588, 3.338, -10.68], [-7.264, -0.088, -9.682], [-11.368, -0.052, -9.694], [-13.491, 1.218, -9.586], [-9.303, 1.309, -9.553], [-0.265, 0.152, -9.465], [-5.469, 1.484, -9.377], [-2.724, 1.098, -9.262], [-3.833, 4.287, -7.82], [-0.075, 3.958, -7.775], [-7.614, 4.11, -7.68], [-11.476, 4.05, -7.747], [-13.429, 2.716, -7.767], [-9.517, 2.715, -7.677], [-2.111, 2.718, -7.642], [-5.665, 2.828, -7.529], [-13.464, 1.351, -5.805], [-9.606, 1.354, -5.76], [-5.756, 1.358, -5.72], [-1.924, 1.344, -5.744], [-11.527, -0.015, -5.803], [-7.682, 0.015, -5.755], [-3.848, 0.016, -5.77], [-0.017, -0.043, -5.825], [-11.539, 4.08, -3.846], [-7.693, 4.08, -3.846], [-3.846, 4.08, -3.846], [0.0, 4.08, -3.846], [-9.616, 2.72, -3.846], [-5.77, 2.72, -3.846], [-1.923, 2.72, -3.846], [-13.462, 2.72, -3.846], [-9.616, 1.36, -1.923], [-5.77, 1.36, -1.923], [-1.923, 1.36, -1.923], [-13.462, 1.36, -1.923], [-7.693, 0.0, -1.923], [-3.846, 0.0, -1.923], [0.0, 0.0, -1.923], [-11.539, 0.0, -1.923], [-7.693, 4.08, 0.0], [-3.846, 4.08, 0.0], [0.0, 4.08, 0.0], [-11.539, 4.08, 0.0], [-5.77, 2.72, 0.0], [-1.923, 2.72, 0.0], [-13.462, 2.72, 0.0], [-9.616, 2.72, 0.0], [-5.77, 1.36, 1.923], [-1.923, 1.36, 1.923], [-13.462, 1.36, 1.923], [-9.616, 1.36, 1.923], [-3.846, 0.0, 1.923], [0.0, 0.0, 1.923], [-11.539, 0.0, 1.923], [-7.693, 0.0, 1.923], [-3.846, 4.08, 3.846], [0.0, 4.08, 3.846], [-11.539, 4.08, 3.846], [-7.693, 4.08, 3.846], [-1.923, 2.72, 3.846], [-13.462, 2.72, 3.846], [-9.616, 2.72, 3.846], [-5.77, 2.72, 3.846], [-1.912, 1.358, 5.785], [-13.48, 1.39, 5.824], [-9.634, 1.359, 5.788], [-5.757, 1.336, 5.734], [0.007, -0.003, 5.791], [-11.568, 0.016, 5.74], [-7.702, 0.01, 5.739], [-3.832, -0.012, 5.781], [-7.696, 4.04, 7.604], [-11.571, 4.073, 7.622], [-5.769, 2.691, 7.635], [-3.845, 4.055, 7.704], [-15.372, 4.105, 7.742], [-9.636, 2.739, 7.719], [-1.903, 2.746, 7.712], [-13.482, 2.711, 7.824], [-7.742, 5.408, 9.478], [-11.559, 5.478, 9.473], [-5.79, 1.291, 9.529], [-3.812, 0.003, 9.615], [-9.63, 1.363, 9.651], [-0.012, 5.448, 9.708], [-1.93, 1.452, 9.65], [-13.475, 1.418, 9.856], [-11.215, 3.953, 11.16], [-5.782, 2.76, 11.321], [-7.884, 4.026, 11.338], [-15.411, 3.838, 11.443], [-3.998, 4.185, 11.655], [-1.952, 0.192, 11.757], [-9.266, 2.164, 11.907], [-11.759, 1.379, 11.931], [-13.206, 3.715, 12.354], [-14.617, 1.333, 12.347], [-5.166, 0.729, 12.476], [-2.006, 2.83, 12.592], [-7.899, 0.134, 13.114], [-10.251, 4.127, 13.463], [-7.099, 2.79, 13.523], [-13.024, 5.379, 14.068], [-4.065, 2.052, 14.161], [-1.227, 0.854, 14.065], [-15.404, 4.01, 14.125], [-3.256, 4.698, 14.331], [-9.484, 1.564, 14.465], [-12.469, 2.612, 14.555], [-6.085, 0.431, 14.821], [-8.369, 4.5, 15.437], [-14.658, 1.352, 15.431], [-2.072, 2.505, 15.606], [-11.246, 5.476, 15.661], [-5.454, 3.451, 15.697], [-13.623, 4.266, 16.52], [-1.337, 5.261, 16.503], [-10.477, 3.063, 16.538], [-7.492, 2.051, 16.546], [-4.256, 0.973, 16.636], [-3.469, 3.884, 17.532], [-6.517, 5.012, 17.561], [-9.534, 0.559, 17.504], [-12.719, 1.682, 17.398], [-0.365, 2.812, 17.471], [-5.603, 2.534, 18.491], [-8.601, 3.54, 18.482], [-11.713, 4.63, 18.413], [-14.921, 0.376, 18.378], [-2.429, 1.429, 18.483], [-4.584, 5.569, 19.53], [-7.665, 1.144, 19.496], [-10.782, 2.189, 19.399], [-13.883, 3.303, 19.392], [-1.57, 4.438, 19.494], [-3.763, 3.028, 20.463], [-6.776, 4.064, 20.424], [-9.846, 5.089, 20.332], [-12.979, 0.73, 20.253], [-0.704, 1.878, 20.445], [-5.842, 1.742, 21.563], [-8.884, 2.693, 21.413], [-11.976, 3.789, 21.308], [-15.025, 4.842, 21.408], [-2.898, 0.765, 21.67]]}, "structure_relaxed_in_r2scan": {"lattice_angstrom": [[0.0, 5.44, 0.0], [-15.386, 0.0, 0.0], [1.112, -0.723, 37.42]], "species": ["Ti", "Ti", "Ti", "Ti", "Ti", "Ti", "Ti", "Ti", "Ti", "Ti", "Pd", "Pd", "Pd", "Pd", "Pd", "Si", "Si", "Si", "Ti", "Ti", "Si", "Si", "Ti", "Si", "Si", "Ti", "Ti", "Ti", "Pd", "Si", "Si", "Si", "Si", "Si", "Si", "Si", "Si", "Si", "Si", "Si", "Si", "Si", "Si", "Si", "Si", "Si", "Si", "Si", "Si", "Si", "Si", "Si", "Si", "Si", "Si", "Si", "Si", "Si", "Si", "Si", "Si", "Si", "Si", "Si", "Si", "Si", "Si", "Si", "Si", "Si", "Si", "Si", "Si", "Si", "Si", "Si", "Si", "Si", "Si", "Si", "Si", "Si", "Si", "Si", "Si", "Si", "Si", "Si", "Si", "Si", "Si", "Si", "Si", "Si", "Si", "Si", "Si", "Si", "Si", "Si", "Si", "Si", "Si", "Si", "Si", "Si", "Si", "Si", "Si", "Si", "Si", "Si", "Si", "Si", "Si", "Si", "Si", "Si", "Si", "Si", "Si", "Ti", "Si", "Ti", "Si", "Ti", "Pd", "Si", "Si", "Ti", "Ti", "Si", "Si", "Si", "Ti", "Ti", "Ti", "Ti", "Ti", "Pd", "Pd", "Pd", "Pd", "Pd", "Ti", "Ti", "Ti", "Ti", "Ti", "Ti", "Ti", "Ti", "Ti", "Ti", "Pd", "Pd", "Pd", "Pd", "Pd", "Ti", "Ti", "Ti", "Ti", "Ti", "Ti", "Ti", "Ti", "Ti", "Ti", "Pd", "Pd", "Pd", "Pd", "Pd"], "cartesian_positions_angstrom": [[-15.148, 3.05, -15.213], [-9.111, 0.962, -15.114], [-12.171, 1.998, -15.222], [-2.972, 4.476, -15.111], [-6.073, 0.093, -15.04], [-11.179, 4.966, -14.141], [-14.268, 0.638, -14.141], [-8.176, 4.006, -13.948], [-1.975, 1.914, -14.006], [-5.167, 3.172, -13.765], [-10.443, 2.243, -13.309], [-0.837, 4.46, -13.395], [-13.263, 3.53, -13.405], [-7.537, 1.592, -13.175], [-4.254, 0.604, -13.046], [-2.999, 4.023, -12.552], [-6.407, 5.114, -12.429], [-15.204, 2.289, -12.352], [-12.433, 0.914, -11.993], [-9.235, 0.006, -11.712], [-11.379, 3.892, -11.654], [-14.727, 5.212, -11.695], [-1.814, 0.684, -11.505], [-9.164, 2.806, -11.434], [-4.023, 2.26, -11.264], [-6.716, 3.142, -11.045], [-4.416, 4.816, -10.464], [-1.484, 3.278, -10.591], [-13.557, 3.35, -10.718], [-7.258, -0.126, -9.702], [-11.363, -0.061, -9.7], [-13.469, 1.239, -9.592], [-9.288, 1.308, -9.546], [-0.237, 0.164, -9.509], [-5.521, 1.503, -9.416], [-2.743, 1.096, -9.311], [-3.843, 4.273, -7.825], [-0.066, 3.955, -7.799], [-7.625, 4.113, -7.682], [-11.49, 4.047, -7.748], [-13.431, 2.692, -7.745], [-9.524, 2.714, -7.674], [-2.121, 2.69, -7.65], [-5.68, 2.821, -7.535], [-13.471, 1.338, -5.794], [-9.61, 1.354, -5.758], [-5.753, 1.357, -5.719], [-1.92, 1.338, -5.736], [-11.526, -0.019, -5.804], [-7.685, 0.014, -5.752], [-3.843, 0.005, -5.776], [-0.024, -0.061, -5.831], [-11.539, 4.08, -3.846], [-7.693, 4.08, -3.846], [-3.846, 4.08, -3.846], [0.0, 4.08, -3.846], [-9.616, 2.72, -3.846], [-5.77, 2.72, -3.846], [-1.923, 2.72, -3.846], [-13.462, 2.72, -3.846], [-9.616, 1.36, -1.923], [-5.77, 1.36, -1.923], [-1.923, 1.36, -1.923], [-13.462, 1.36, -1.923], [-7.693, 0.0, -1.923], [-3.846, 0.0, -1.923], [0.0, 0.0, -1.923], [-11.539, 0.0, -1.923], [-7.693, 4.08, 0.0], [-3.846, 4.08, 0.0], [0.0, 4.08, 0.0], [-11.539, 4.08, 0.0], [-5.77, 2.72, 0.0], [-1.923, 2.72, 0.0], [-13.462, 2.72, 0.0], [-9.616, 2.72, 0.0], [-5.77, 1.36, 1.923], [-1.923, 1.36, 1.923], [-13.462, 1.36, 1.923], [-9.616, 1.36, 1.923], [-3.846, 0.0, 1.923], [0.0, 0.0, 1.923], [-11.539, 0.0, 1.923], [-7.693, 0.0, 1.923], [-3.846, 4.08, 3.846], [0.0, 4.08, 3.846], [-11.539, 4.08, 3.846], [-7.693, 4.08, 3.846], [-1.923, 2.72, 3.846], [-13.462, 2.72, 3.846], [-9.616, 2.72, 3.846], [-5.77, 2.72, 3.846], [-1.912, 1.363, 5.801], [-13.474, 1.391, 5.824], [-9.631, 1.357, 5.785], [-5.756, 1.345, 5.743], [0.011, -0.002, 5.793], [-11.563, 0.014, 5.737], [-7.698, 0.014, 5.738], [-3.831, -0.011, 5.787], [-7.695, 4.046, 7.602], [-11.558, 4.065, 7.61], [-5.765, 2.702, 7.646], [-3.84, 4.07, 7.725], [-15.365, 4.117, 7.753], [-9.628, 2.731, 7.718], [-1.896, 2.747, 7.738], [-13.478, 2.707, 7.829], [-7.746, 5.408, 9.481], [-11.558, 5.482, 9.45], [-5.787, 1.303, 9.539], [-3.81, 0.02, 9.63], [-9.631, 1.383, 9.672], [-0.02, 5.451, 9.716], [-1.92, 1.484, 9.712], [-13.466, 1.424, 9.858], [-11.201, 3.888, 11.085], [-5.79, 2.776, 11.333], [-7.907, 4.008, 11.335], [-15.373, 3.828, 11.452], [-4.016, 4.186, 11.68], [-1.94, 0.127, 11.772], [-9.264, 2.106, 11.961], [-11.731, 1.324, 11.897], [-13.151, 3.7, 12.353], [-14.563, 1.258, 12.341], [-5.187, 0.723, 12.448], [-2.04, 2.83, 12.499], [-7.887, 0.153, 13.065], [-10.306, 4.119, 13.429], [-7.156, 2.773, 13.498], [-13.034, 5.342, 14.082], [-4.057, 2.055, 14.117], [-1.229, 0.88, 14.029], [-15.404, 3.992, 14.136], [-3.233, 4.704, 14.339], [-9.47, 1.56, 14.495], [-12.46, 2.598, 14.551], [-6.1, 0.422, 14.803], [-8.401, 4.493, 15.403], [-14.679, 1.381, 15.421], [-2.049, 2.5, 15.593], [-11.219, 5.449, 15.621], [-5.478, 3.418, 15.661], [-13.608, 4.244, 16.519], [-1.335, 5.286, 16.49], [-10.474, 3.068, 16.52], [-7.488, 2.073, 16.564], [-4.266, 0.999, 16.613], [-3.487, 3.92, 17.5], [-6.519, 5.024, 17.55], [-9.533, 0.574, 17.497], [-12.707, 1.674, 17.396], [-0.36, 2.817, 17.475], [-5.574, 2.536, 18.514], [-8.633, 3.57, 18.462], [-11.7, 4.625, 18.406], [-14.898, 0.368, 18.377], [-2.474, 1.46, 18.507], [-4.607, 5.569, 19.509], [-7.678, 1.161, 19.484], [-10.775, 2.192, 19.405], [-13.86, 3.298, 19.392], [-1.564, 4.462, 19.463], [-3.764, 3.059, 20.466], [-6.793, 4.093, 20.42], [-9.858, 5.109, 20.343], [-12.968, 0.741, 20.267], [-0.687, 1.913, 20.432], [-5.862, 1.753, 21.499], [-8.855, 2.686, 21.421], [-11.986, 3.795, 21.324], [-15.016, 4.86, 21.376], [-2.887, 0.773, 21.573]]}}, {"contact_face": "(101)", "contact_strains_percent": [4.5, -0.8], "area_angstrom2": 83.7, "formula": "Pd27Si111Ti49", "electron_barrier_eV": 0.33, "hole_barrier_eV": 0.79, "interface_energy_J_per_m2": 0.18, "rough_electron_barriers_at_the_semiconductors_upper_and_lower_faces_from_the_field_in_its_middle_eV": [0.27, 0.38], "depth_of_the_deepest_atom_whose_bonding_differs_from_the_bulks_angstrom": 3.9, "k_mesh": [4, 4, 1], "largest_force_eV_per_angstrom": 0.036, "relaxation_settled": true, "thickest_mixed_layer_angstrom": 3.2, "contact_atoms": 76, "contact_atoms_over_3.6_angstrom_from_the_semiconductors": 39, "structure_from_the_learned_potential": {"lattice_angstrom": [[7.693, 5.44, 0.0], [-7.693, 5.44, 0.0], [-5.84, -0.465, 39.859]], "species": ["Ti", "Ti", "Ti", "Ti", "Ti", "Ti", "Ti", "Ti", "Ti", "Ti", "Pd", "Pd", "Pd", "Si", "Pd", "Ti", "Ti", "Ti", "Ti", "Ti", "Si", "Si", "Si", "Si", "Si", "Pd", "Si", "Pd", "Ti", "Si", "Si", "Si", "Si", "Si", "Si", "Si", "Si", "Si", "Si", "Si", "Si", "Si", "Si", "Si", "Si", "Si", "Si", "Si", "Si", "Si", "Si", "Si", "Si", "Si", "Si", "Si", "Si", "Si", "Si", "Si", "Si", "Si", "Si", "Si", "Si", "Si", "Si", "Si", "Si", "Si", "Si", "Si", "Si", "Si", "Si", "Si", "Si", "Si", "Si", "Si", "Si", "Si", "Si", "Si", "Si", "Si", "Si", "Si", "Si", "Si", "Si", "Si", "Si", "Si", "Si", "Si", "Si", "Si", "Si", "Si", "Si", "Si", "Si", "Si", "Si", "Si", "Si", "Si", "Si", "Si", "Si", "Si", "Si", "Si", "Si", "Si", "Si", "Si", "Si", "Si", "Si", "Si", "Si", "Si", "Si", "Pd", "Si", "Si", "Si", "Si", "Si", "Si", "Ti", "Ti", "Ti", "Si", "Si", "Pd", "Pd", "Pd", "Pd", "Pd", "Ti", "Ti", "Ti", "Ti", "Ti", "Ti", "Ti", "Ti", "Ti", "Ti", "Pd", "Pd", "Pd", "Pd", "Pd", "Ti", "Ti", "Ti", "Ti", "Ti", "Ti", "Ti", "Ti", "Ti", "Ti", "Pd", "Pd", "Pd", "Pd", "Pd", "Ti", "Ti", "Ti", "Ti", "Ti", "Ti", "Ti", "Ti", "Ti", "Ti", "Pd", "Pd", "Pd", "Pd", "Pd"], "cartesian_positions_angstrom": [[-1.71, 4.495, -15.258], [1.35, 4.626, -15.277], [4.378, 4.569, -15.252], [-0.235, 9.73, -15.162], [-4.796, 4.231, -15.124], [1.391, 1.031, -14.385], [-1.549, 1.126, -14.261], [2.847, 6.737, -14.267], [-3.384, 6.466, -14.22], [-0.347, 6.624, -14.135], [2.814, 3.312, -13.536], [-0.041, 3.572, -13.418], [-2.957, 3.244, -13.336], [1.216, 8.557, -13.235], [-2.059, 8.885, -13.3], [7.354, 5.072, -12.192], [4.407, 5.648, -12.175], [-4.939, 5.177, -12.073], [1.416, 5.838, -11.944], [-1.832, 5.155, -11.931], [1.024, 1.798, -12.006], [3.119, 7.896, -11.812], [-1.424, 2.131, -11.763], [-3.272, 7.455, -11.789], [-0.784, 7.485, -11.585], [1.121, 8.576, -10.697], [0.129, 3.813, -10.753], [2.599, 3.215, -10.825], [5.674, 3.739, -10.04], [-3.573, 5.025, -9.819], [5.678, 6.324, -9.826], [3.398, 5.262, -9.788], [-5.357, 6.559, -9.59], [-1.761, 6.48, -9.461], [-7.374, 5.279, -9.645], [1.556, 6.585, -9.289], [0.002, 3.231, -8.514], [-0.09, 5.449, -8.096], [-2.025, 2.313, -7.883], [3.781, 4.083, -7.744], [2.067, 2.484, -7.724], [-3.741, 3.92, -7.774], [-1.979, 8.141, -7.691], [0.005, 9.481, -7.67], [1.953, 8.175, -7.658], [1.967, 6.842, -5.726], [-1.974, 6.823, -5.736], [-1.924, 1.305, -5.773], [1.953, 1.266, -5.739], [-3.804, 5.343, -5.828], [-0.014, -0.026, -5.754], [0.003, 5.604, -5.739], [3.84, 5.416, -5.773], [-3.846, 4.08, -3.846], [0.0, 9.519, -3.846], [0.0, 4.08, -3.846], [3.846, 4.08, -3.846], [-1.923, 8.159, -3.846], [1.923, 2.72, -3.846], [1.923, 8.159, -3.846], [-1.923, 2.72, -3.846], [-1.923, 6.8, -1.923], [1.923, 1.36, -1.923], [1.923, 6.8, -1.923], [-1.923, 1.36, -1.923], [-7.693, 5.44, -1.923], [3.846, 5.44, -1.923], [-3.846, 5.44, -1.923], [0.0, 5.44, -1.923], [0.0, 9.519, 0.0], [3.846, 4.08, 0.0], [-3.846, 4.08, 0.0], [0.0, 4.08, 0.0], [1.923, 2.72, 0.0], [-1.923, 2.72, 0.0], [-1.923, 8.159, 0.0], [1.923, 8.159, 0.0], [1.923, 1.36, 1.923], [-1.923, 1.36, 1.923], [-1.923, 6.8, 1.923], [1.923, 6.8, 1.923], [3.846, 5.44, 1.923], [0.0, 5.44, 1.923], [-7.693, 5.44, 1.923], [-3.846, 5.44, 1.923], [3.846, 4.08, 3.846], [0.0, 4.08, 3.846], [0.0, 9.519, 3.846], [-3.846, 4.08, 3.846], [-1.923, 2.72, 3.846], [1.923, 8.159, 3.846], [1.923, 2.72, 3.846], [-1.923, 8.159, 3.846], [-1.918, 1.354, 5.766], [1.921, 6.811, 5.793], [1.908, 1.356, 5.768], [-1.924, 6.789, 5.762], [0.004, 5.444, 5.759], [-3.858, 5.447, 5.76], [3.842, 5.45, 5.757], [-0.005, -0.023, 5.797], [3.845, 4.06, 7.648], [-3.851, 4.08, 7.671], [-0.003, 4.085, 7.675], [-1.93, 2.733, 7.672], [-1.944, 8.137, 7.687], [1.917, 2.714, 7.691], [-0.016, 9.487, 7.743], [1.927, 8.162, 7.746], [-0.01, 5.517, 9.548], [3.866, 5.419, 9.55], [-3.874, 5.4, 9.609], [-1.916, 1.375, 9.588], [-5.801, 6.763, 9.597], [-1.978, 6.813, 9.637], [-0.03, 10.882, 9.643], [1.969, 6.782, 9.673], [0.04, 4.179, 11.43], [-3.849, 3.948, 11.482], [3.759, 4.134, 11.508], [1.844, 2.666, 11.51], [-1.82, 2.696, 11.55], [-2.011, 8.184, 11.571], [-0.25, 10.123, 11.87], [2.214, 7.669, 11.89], [0.051, 7.987, 12.941], [-4.047, 5.467, 13.248], [3.184, 5.762, 13.17], [-6.36, 6.176, 13.193], [6.256, 6.267, 13.2], [0.304, 5.549, 13.379], [-1.994, 6.609, 13.442], [3.403, 2.645, 13.697], [0.103, 2.867, 13.692], [-3.294, 2.646, 13.779], [1.82, 8.29, 14.483], [-1.838, 8.564, 14.742], [4.762, 5.174, 14.861], [0.117, 10.07, 14.969], [1.892, 4.622, 14.927], [-1.6, 4.604, 14.927], [-4.608, 4.652, 15.344], [0.019, 6.913, 15.785], [1.672, 1.532, 15.796], [-1.377, 1.608, 15.82], [-3.006, 6.73, 16.009], [3.143, 6.898, 16.02], [0.152, 3.65, 16.774], [3.362, 3.579, 16.862], [-2.977, 3.584, 16.984], [1.506, 8.956, 17.091], [-1.43, 9.033, 17.163], [1.685, 5.623, 17.787], [4.822, 5.855, 17.823], [-1.346, 5.634, 17.794], [0.087, 0.428, 17.734], [-4.666, 5.674, 17.908], [1.658, 2.356, 18.779], [-2.974, 7.583, 18.934], [-1.386, 2.38, 18.833], [0.119, 7.568, 18.939], [3.194, 7.716, 18.925], [-6.162, 4.417, 19.778], [-2.98, 4.51, 19.774], [6.252, 4.376, 19.841], [0.18, 4.485, 19.784], [3.294, 4.424, 19.786], [1.771, 6.478, 20.855], [4.764, 6.589, 20.793], [-1.319, 6.454, 20.865], [0.035, 1.116, 20.749], [-4.662, 6.461, 20.74], [1.634, 3.12, 21.724], [-2.968, 8.434, 21.804], [-1.416, 3.236, 21.736], [0.126, 8.547, 21.78], [-4.494, 3.233, 21.73], [-6.142, 5.33, 22.663], [-2.966, 5.4, 22.664], [6.174, 5.24, 22.721], [0.236, 5.29, 22.741], [3.243, 5.177, 22.761], [1.775, 7.457, 23.656], [-2.972, 2.028, 23.614], [-1.249, 7.283, 23.738], [-0.019, 1.862, 23.734], [-4.659, 7.277, 23.68]]}, "structure_relaxed_in_r2scan": {"lattice_angstrom": [[7.693, 5.44, 0.0], [-7.693, 5.44, 0.0], [-5.85, -0.5, 39.847]], "species": ["Ti", "Ti", "Ti", "Ti", "Ti", "Ti", "Ti", "Ti", "Ti", "Ti", "Pd", "Pd", "Pd", "Si", "Pd", "Ti", "Ti", "Ti", "Ti", "Ti", "Si", "Si", "Si", "Si", "Si", "Pd", "Si", "Pd", "Ti", "Si", "Si", "Si", "Si", "Si", "Si", "Si", "Si", "Si", "Si", "Si", "Si", "Si", "Si", "Si", "Si", "Si", "Si", "Si", "Si", "Si", "Si", "Si", "Si", "Si", "Si", "Si", "Si", "Si", "Si", "Si", "Si", "Si", "Si", "Si", "Si", "Si", "Si", "Si", "Si", "Si", "Si", "Si", "Si", "Si", "Si", "Si", "Si", "Si", "Si", "Si", "Si", "Si", "Si", "Si", "Si", "Si", "Si", "Si", "Si", "Si", "Si", "Si", "Si", "Si", "Si", "Si", "Si", "Si", "Si", "Si", "Si", "Si", "Si", "Si", "Si", "Si", "Si", "Si", "Si", "Si", "Si", "Si", "Si", "Si", "Si", "Si", "Si", "Si", "Si", "Si", "Si", "Si", "Si", "Si", "Si", "Pd", "Si", "Si", "Si", "Si", "Si", "Si", "Ti", "Ti", "Ti", "Si", "Si", "Pd", "Pd", "Pd", "Pd", "Pd", "Ti", "Ti", "Ti", "Ti", "Ti", "Ti", "Ti", "Ti", "Ti", "Ti", "Pd", "Pd", "Pd", "Pd", "Pd", "Ti", "Ti", "Ti", "Ti", "Ti", "Ti", "Ti", "Ti", "Ti", "Ti", "Pd", "Pd", "Pd", "Pd", "Pd", "Ti", "Ti", "Ti", "Ti", "Ti", "Ti", "Ti", "Ti", "Ti", "Ti", "Pd", "Pd", "Pd", "Pd", "Pd"], "cartesian_positions_angstrom": [[-1.699, 4.502, -15.219], [1.343, 4.649, -15.254], [4.386, 4.572, -15.242], [-0.233, 9.721, -15.141], [-4.782, 4.224, -15.126], [1.414, 1.015, -14.366], [-1.568, 1.103, -14.279], [2.876, 6.741, -14.274], [-3.376, 6.462, -14.219], [-0.349, 6.642, -14.12], [2.801, 3.329, -13.53], [-0.019, 3.6, -13.37], [-2.94, 3.2, -13.348], [1.228, 8.549, -13.242], [-2.11, 8.927, -13.273], [7.32, 5.071, -12.16], [4.401, 5.653, -12.181], [-4.916, 5.108, -12.075], [1.434, 5.824, -11.977], [-1.86, 5.132, -11.944], [1.048, 1.769, -11.98], [3.113, 7.881, -11.796], [-1.385, 2.125, -11.784], [-3.318, 7.464, -11.814], [-0.842, 7.47, -11.569], [1.074, 8.556, -10.7], [0.13, 3.875, -10.759], [2.604, 3.234, -10.809], [5.669, 3.745, -10.023], [-3.587, 5.029, -9.82], [5.665, 6.353, -9.844], [3.416, 5.302, -9.801], [-5.411, 6.533, -9.624], [-1.762, 6.458, -9.457], [-7.428, 5.256, -9.619], [1.545, 6.584, -9.287], [0.012, 3.236, -8.528], [-0.101, 5.453, -8.074], [-2.016, 2.321, -7.881], [3.795, 4.08, -7.756], [2.078, 2.479, -7.75], [-3.742, 3.925, -7.771], [-1.988, 8.107, -7.667], [-0.012, 9.461, -7.652], [1.95, 8.168, -7.637], [1.975, 6.831, -5.718], [-1.98, 6.812, -5.716], [-1.923, 1.303, -5.766], [1.948, 1.272, -5.75], [-3.811, 5.343, -5.827], [-0.016, -0.032, -5.758], [0.003, 5.596, -5.726], [3.849, 5.403, -5.782], [-3.846, 4.08, -3.846], [0.0, 9.519, -3.846], [0.0, 4.08, -3.846], [3.846, 4.08, -3.846], [-1.923, 8.159, -3.846], [1.923, 2.72, -3.846], [1.923, 8.159, -3.846], [-1.923, 2.72, -3.846], [-1.923, 6.8, -1.923], [1.923, 1.36, -1.923], [1.923, 6.8, -1.923], [-1.923, 1.36, -1.923], [-7.693, 5.44, -1.923], [3.846, 5.44, -1.923], [-3.846, 5.44, -1.923], [0.0, 5.44, -1.923], [0.0, 9.519, 0.0], [3.846, 4.08, 0.0], [-3.846, 4.08, 0.0], [0.0, 4.08, 0.0], [1.923, 2.72, 0.0], [-1.923, 2.72, 0.0], [-1.923, 8.159, 0.0], [1.923, 8.159, 0.0], [1.923, 1.36, 1.923], [-1.923, 1.36, 1.923], [-1.923, 6.8, 1.923], [1.923, 6.8, 1.923], [3.846, 5.44, 1.923], [0.0, 5.44, 1.923], [-7.693, 5.44, 1.923], [-3.846, 5.44, 1.923], [3.846, 4.08, 3.846], [0.0, 4.08, 3.846], [0.0, 9.519, 3.846], [-3.846, 4.08, 3.846], [-1.923, 2.72, 3.846], [1.923, 8.159, 3.846], [1.923, 2.72, 3.846], [-1.923, 8.159, 3.846], [-1.912, 1.364, 5.771], [1.926, 6.816, 5.791], [1.912, 1.369, 5.775], [-1.92, 6.798, 5.77], [0.008, 5.45, 5.757], [-3.853, 5.457, 5.758], [3.85, 5.456, 5.753], [0.001, -0.014, 5.794], [3.863, 4.075, 7.648], [-3.844, 4.1, 7.673], [0.002, 4.11, 7.685], [-1.923, 2.751, 7.676], [-1.93, 8.144, 7.701], [1.927, 2.739, 7.694], [-0.01, 9.501, 7.735], [1.937, 8.18, 7.732], [-0.008, 5.555, 9.557], [3.872, 5.451, 9.536], [-3.857, 5.432, 9.604], [-1.904, 1.406, 9.598], [-5.791, 6.787, 9.596], [-1.978, 6.857, 9.678], [-0.019, 10.895, 9.634], [1.979, 6.824, 9.664], [0.058, 4.206, 11.436], [-3.823, 4.038, 11.501], [3.74, 4.163, 11.482], [1.842, 2.677, 11.514], [-1.817, 2.74, 11.554], [-2.034, 8.216, 11.624], [-0.197, 10.154, 11.87], [2.245, 7.728, 11.866], [0.066, 8.018, 12.884], [-3.957, 5.52, 13.331], [3.059, 5.772, 13.143], [-6.36, 6.223, 13.23], [6.359, 6.347, 13.173], [0.536, 5.606, 13.313], [-1.887, 6.638, 13.549], [3.434, 2.671, 13.666], [0.114, 2.944, 13.74], [-3.351, 2.635, 13.773], [1.81, 8.255, 14.476], [-1.912, 8.606, 14.808], [4.769, 5.252, 14.711], [0.086, 10.008, 14.978], [1.896, 4.57, 15.001], [-1.693, 4.535, 14.919], [-4.672, 4.642, 15.353], [-0.068, 6.883, 15.711], [1.687, 1.557, 15.799], [-1.379, 1.603, 15.807], [-3.021, 6.707, 15.99], [3.139, 6.834, 16.019], [0.133, 3.661, 16.797], [3.405, 3.565, 16.841], [-3.019, 3.517, 16.957], [1.492, 8.881, 17.087], [-1.402, 8.988, 17.207], [1.68, 5.584, 17.828], [4.807, 5.816, 17.8], [-1.408, 5.634, 17.818], [0.095, 0.437, 17.684], [-4.671, 5.586, 17.926], [1.675, 2.339, 18.757], [-2.996, 7.555, 18.932], [-1.39, 2.311, 18.829], [0.11, 7.502, 18.946], [3.193, 7.671, 18.931], [-6.157, 4.358, 19.78], [-2.985, 4.439, 19.774], [6.265, 4.305, 19.842], [0.155, 4.423, 19.779], [3.281, 4.401, 19.781], [1.742, 6.423, 20.852], [4.758, 6.539, 20.81], [-1.349, 6.424, 20.837], [0.048, 1.066, 20.748], [-4.632, 6.414, 20.745], [1.653, 3.085, 21.702], [-2.963, 8.431, 21.788], [-1.429, 3.181, 21.728], [0.116, 8.531, 21.796], [-4.518, 3.207, 21.736], [-6.138, 5.328, 22.662], [-2.955, 5.352, 22.648], [6.171, 5.208, 22.739], [0.216, 5.23, 22.724], [3.235, 5.114, 22.776], [1.775, 7.413, 23.693], [-3.0, 2.041, 23.612], [-1.26, 7.247, 23.715], [-0.026, 1.825, 23.724], [-4.626, 7.28, 23.623]]}}, {"contact_face": "(103)", "contact_strains_percent": [4.2, -4.9], "area_angstrom2": 83.7, "formula": "Pd25Si105Ti49", "electron_barrier_eV": 0.35, "hole_barrier_eV": 0.77, "interface_energy_J_per_m2": 0.22, "rough_electron_barriers_at_the_semiconductors_upper_and_lower_faces_from_the_field_in_its_middle_eV": [0.43, 0.27], "k_mesh": [4, 2, 1], "largest_force_eV_per_angstrom": 0.103, "relaxation_settled": true, "thickest_mixed_layer_angstrom": 2.4, "contact_atoms": 74, "contact_atoms_over_3.6_angstrom_from_the_semiconductors": 33, "structure_from_the_learned_potential": {"lattice_angstrom": [[3.846, 5.44, 0.0], [-11.539, 5.44, 0.0], [6.117, -1.784, 38.503]], "species": ["Ti", "Ti", "Ti", "Ti", "Pd", "Ti", "Pd", "Ti", "Pd", "Ti", "Ti", "Pd", "Pd", "Si", "Si", "Pd", "Ti", "Ti", "Pd", "Ti", "Ti", "Ti", "Ti", "Pd", "Ti", "Si", "Si", "Si", "Ti", "Si", "Ti", "Si", "Si", "Si", "Si", "Si", "Si", "Si", "Si", "Si", "Si", "Si", "Si", "Si", "Si", "Si", "Si", "Si", "Si", "Si", "Si", "Si", "Si", "Si", "Si", "Si", "Si", "Si", "Si", "Si", "Si", "Si", "Si", "Si", "Si", "Si", "Si", "Si", "Si", "Si", "Si", "Si", "Si", "Si", "Si", "Si", "Si", "Si", "Si", "Si", "Si", "Si", "Si", "Si", "Si", "Si", "Si", "Si", "Si", "Si", "Si", "Si", "Si", "Si", "Si", "Si", "Si", "Si", "Si", "Si", "Si", "Si", "Si", "Si", "Si", "Si", "Si", "Si", "Si", "Si", "Si", "Si", "Si", "Si", "Si", "Si", "Si", "Si", "Si", "Si", "Si", "Si", "Si", "Si", "Si", "Ti", "Si", "Si", "Ti", "Pd", "Si", "Ti", "Ti", "Ti", "Ti", "Si", "Pd", "Ti", "Pd", "Ti", "Pd", "Si", "Pd", "Ti", "Pd", "Ti", "Ti", "Ti", "Ti", "Pd", "Pd", "Ti", "Pd", "Ti", "Ti", "Ti", "Ti", "Ti", "Ti", "Pd", "Pd", "Pd", "Pd", "Ti", "Ti", "Ti", "Ti", "Ti", "Ti", "Ti", "Ti", "Pd", "Pd", "Pd", "Pd", "Ti", "Ti", "Ti", "Ti"], "cartesian_positions_angstrom": [[-7.38, 4.295, -16.179], [-1.741, 1.495, -16.071], [-4.633, 2.98, -16.087], [-5.253, 5.734, -16.115], [-5.885, 8.517, -16.119], [-8.07, 7.056, -16.084], [-0.147, 5.728, -16.021], [-10.486, 5.7, -15.97], [-2.999, 7.018, -16.002], [0.477, 2.99, -15.896], [-2.3, 4.333, -15.893], [2.791, 4.206, -15.742], [-8.763, 4.819, -14.02], [-1.552, 6.641, -13.994], [-6.764, 6.197, -13.987], [-3.919, 5.174, -13.904], [-4.589, 7.688, -13.912], [-3.08, 2.41, -13.876], [-9.488, 7.448, -13.868], [-5.92, 3.64, -13.645], [-0.459, 1.238, -13.58], [1.148, 4.974, -13.64], [-7.336, 8.887, -13.543], [-1.462, 4.475, -13.03], [-3.235, 6.857, -11.79], [-7.58, 4.045, -11.741], [3.148, 4.89, -11.765], [-3.808, 4.014, -11.734], [-9.798, 5.452, -11.715], [1.984, 2.813, -11.661], [-0.191, 6.786, -11.635], [-1.705, 2.518, -11.575], [-5.681, 8.149, -11.631], [0.095, 4.104, -11.277], [-7.659, 5.41, -9.755], [-5.717, 6.772, -9.724], [-3.806, 5.329, -9.686], [-9.54, 6.913, -9.645], [-1.898, 6.833, -9.629], [0.003, 0.079, -9.598], [-1.945, 1.407, -9.511], [-0.004, 5.449, -9.381], [-5.741, 8.126, -7.764], [-7.702, 4.091, -7.769], [-7.641, 9.518, -7.731], [-5.793, 2.729, -7.704], [-3.872, 4.087, -7.691], [-9.576, 8.18, -7.67], [-1.952, 2.763, -7.626], [0.007, 4.043, -7.558], [-5.774, 6.813, -5.792], [-1.933, 6.816, -5.774], [-9.595, 6.782, -5.766], [-1.913, 1.351, -5.751], [-7.682, 5.423, -5.802], [-3.856, 5.46, -5.772], [-11.524, 5.43, -5.785], [-0.002, 5.469, -5.715], [-7.693, 4.08, -3.846], [-3.846, 4.08, -3.846], [-7.693, 9.519, -3.846], [0.0, 4.08, -3.846], [-5.77, 8.159, -3.846], [-5.77, 2.72, -3.846], [-9.616, 8.159, -3.846], [-1.923, 2.72, -3.846], [-5.77, 6.8, -1.923], [-1.923, 6.8, -1.923], [-9.616, 6.8, -1.923], [-1.923, 1.36, -1.923], [-7.693, 5.44, -1.923], [-3.846, 5.44, -1.923], [-11.539, 5.44, -1.923], [0.0, 5.44, -1.923], [-7.693, 4.08, 0.0], [-3.846, 4.08, 0.0], [-7.693, 9.519, 0.0], [0.0, 4.08, 0.0], [-5.77, 8.159, 0.0], [-5.77, 2.72, 0.0], [-9.616, 8.159, 0.0], [-1.923, 2.72, 0.0], [-5.77, 6.8, 1.923], [-1.923, 6.8, 1.923], [-9.616, 6.8, 1.923], [-1.923, 1.36, 1.923], [-7.693, 5.44, 1.923], [-3.846, 5.44, 1.923], [-11.539, 5.44, 1.923], [0.0, 5.44, 1.923], [-7.693, 4.08, 3.846], [-3.846, 4.08, 3.846], [-7.693, 9.519, 3.846], [0.0, 4.08, 3.846], [-5.77, 8.159, 3.846], [-5.77, 2.72, 3.846], [-9.616, 8.159, 3.846], [-1.923, 2.72, 3.846], [-5.781, 6.805, 5.765], [-1.918, 6.798, 5.757], [-9.61, 6.765, 5.768], [-1.928, 1.358, 5.74], [-7.69, 5.423, 5.773], [-3.858, 5.454, 5.804], [-11.553, 5.419, 5.826], [0.012, 5.443, 5.736], [-1.938, 2.79, 7.587], [0.057, 3.982, 7.563], [-5.768, 2.774, 7.639], [-5.786, 8.148, 7.693], [-7.725, 4.088, 7.718], [-9.598, 8.058, 7.727], [-7.728, 9.504, 7.804], [-3.859, 4.153, 7.794], [0.116, 5.378, 9.376], [-1.788, 6.738, 9.426], [-1.939, 1.451, 9.47], [-5.867, 6.874, 9.66], [-7.688, 5.385, 9.691], [-9.663, 6.744, 9.712], [-3.722, 5.349, 9.905], [-7.549, 10.578, 9.959], [-2.782, 2.956, 11.165], [-6.277, 8.715, 11.167], [-5.154, 2.396, 11.438], [-1.542, 5.209, 11.5], [1.152, 5.122, 11.505], [-7.659, 3.908, 11.539], [-0.592, 1.568, 11.628], [-4.432, 6.902, 11.65], [1.902, 2.679, 11.666], [-8.138, 9.97, 12.602], [-4.188, 4.268, 12.918], [0.276, 6.75, 13.322], [-7.638, 7.464, 13.268], [-1.727, 3.055, 13.43], [-10.074, 6.357, 13.415], [-2.627, 7.784, 13.565], [0.582, 3.776, 13.487], [-5.489, 9.086, 13.541], [-7.091, 5.018, 13.617], [-5.1, 6.512, 13.936], [-1.957, 5.352, 14.051], [-0.21, 1.643, 15.358], [-7.232, 9.944, 15.395], [-3.057, 3.068, 15.659], [-5.747, 4.443, 15.729], [-9.294, 8.444, 15.546], [-8.749, 5.703, 15.67], [1.506, 5.708, 15.692], [-4.092, 8.485, 15.796], [-6.532, 7.251, 15.845], [-1.34, 7.175, 15.942], [-3.607, 5.845, 15.928], [-0.633, 4.359, 15.874], [0.166, 6.472, 17.972], [-2.776, 7.872, 18.062], [-5.685, 9.219, 17.93], [3.046, 5.098, 17.847], [0.888, 3.725, 17.939], [-2.114, 5.173, 18.032], [-5.036, 6.538, 18.068], [-7.93, 7.846, 18.021], [-1.421, 2.419, 17.888], [-4.314, 3.794, 18.031], [-7.249, 5.168, 17.985], [-10.139, 6.533, 17.814], [-0.605, 4.533, 20.131], [-3.545, 5.884, 20.281], [-6.417, 7.261, 20.276], [2.309, 3.174, 20.231], [0.102, 1.844, 20.092], [-2.853, 3.184, 20.248], [-5.762, 4.579, 20.192], [-8.658, 5.938, 20.193], [1.713, 5.923, 20.19], [-1.263, 7.305, 20.268], [-4.136, 8.646, 20.306], [-7.004, 10.027, 20.192]]}, "structure_relaxed_in_r2scan": {"lattice_angstrom": [[3.846, 5.44, 0.0], [-11.539, 5.44, 0.0], [6.163, -1.707, 38.52]], "species": ["Ti", "Ti", "Ti", "Ti", "Pd", "Ti", "Pd", "Ti", "Pd", "Ti", "Ti", "Pd", "Pd", "Si", "Si", "Pd", "Ti", "Ti", "Pd", "Ti", "Ti", "Ti", "Ti", "Pd", "Ti", "Si", "Si", "Si", "Ti", "Si", "Ti", "Si", "Si", "Si", "Si", "Si", "Si", "Si", "Si", "Si", "Si", "Si", "Si", "Si", "Si", "Si", "Si", "Si", "Si", "Si", "Si", "Si", "Si", "Si", "Si", "Si", "Si", "Si", "Si", "Si", "Si", "Si", "Si", "Si", "Si", "Si", "Si", "Si", "Si", "Si", "Si", "Si", "Si", "Si", "Si", "Si", "Si", "Si", "Si", "Si", "Si", "Si", "Si", "Si", "Si", "Si", "Si", "Si", "Si", "Si", "Si", "Si", "Si", "Si", "Si", "Si", "Si", "Si", "Si", "Si", "Si", "Si", "Si", "Si", "Si", "Si", "Si", "Si", "Si", "Si", "Si", "Si", "Si", "Si", "Si", "Si", "Si", "Si", "Si", "Si", "Si", "Si", "Si", "Si", "Si", "Ti", "Si", "Si", "Ti", "Pd", "Si", "Ti", "Ti", "Ti", "Ti", "Si", "Pd", "Ti", "Pd", "Ti", "Pd", "Si", "Pd", "Ti", "Pd", "Ti", "Ti", "Ti", "Ti", "Pd", "Pd", "Ti", "Pd", "Ti", "Ti", "Ti", "Ti", "Ti", "Ti", "Pd", "Pd", "Pd", "Pd", "Ti", "Ti", "Ti", "Ti", "Ti", "Ti", "Ti", "Ti", "Pd", "Pd", "Pd", "Pd", "Ti", "Ti", "Ti", "Ti"], "cartesian_positions_angstrom": [[-7.396, 4.296, -16.145], [-1.727, 1.494, -16.077], [-4.624, 2.974, -16.077], [-5.246, 5.722, -16.121], [-5.835, 8.444, -16.173], [-8.067, 7.054, -16.068], [-0.127, 5.744, -16.079], [-10.5, 5.67, -15.951], [-3.004, 7.035, -16.0], [0.483, 3.022, -15.905], [-2.272, 4.342, -15.874], [2.79, 4.206, -15.763], [-8.779, 4.834, -14.004], [-1.53, 6.637, -13.958], [-6.738, 6.188, -14.011], [-3.94, 5.195, -13.899], [-4.597, 7.712, -13.889], [-3.076, 2.442, -13.877], [-9.523, 7.432, -13.88], [-5.932, 3.642, -13.626], [-0.486, 1.323, -13.59], [1.127, 5.025, -13.651], [-7.364, 8.868, -13.509], [-1.487, 4.462, -13.003], [-3.31, 6.806, -11.766], [-7.589, 3.955, -11.68], [3.137, 4.961, -11.782], [-3.823, 3.979, -11.714], [-9.782, 5.448, -11.734], [2.006, 2.834, -11.676], [-0.185, 6.79, -11.613], [-1.7, 2.499, -11.578], [-5.744, 8.167, -11.604], [0.116, 4.109, -11.301], [-7.646, 5.402, -9.758], [-5.722, 6.774, -9.723], [-3.813, 5.302, -9.678], [-9.53, 6.932, -9.658], [-1.914, 6.827, -9.632], [-0.001, 0.094, -9.605], [-1.947, 1.413, -9.502], [-0.009, 5.443, -9.381], [-5.735, 8.119, -7.762], [-7.701, 4.094, -7.772], [-7.635, 9.519, -7.738], [-5.794, 2.719, -7.71], [-3.879, 4.085, -7.676], [-9.569, 8.176, -7.67], [-1.952, 2.765, -7.622], [0.014, 4.039, -7.563], [-5.776, 6.817, -5.79], [-1.933, 6.815, -5.775], [-9.591, 6.785, -5.769], [-1.909, 1.352, -5.752], [-7.681, 5.42, -5.803], [-3.86, 5.46, -5.766], [-11.519, 5.426, -5.789], [-0.0, 5.466, -5.721], [-7.693, 4.08, -3.846], [-3.846, 4.08, -3.846], [-7.693, 9.519, -3.846], [0.0, 4.08, -3.846], [-5.77, 8.159, -3.846], [-5.77, 2.72, -3.846], [-9.616, 8.159, -3.846], [-1.923, 2.72, -3.846], [-5.77, 6.8, -1.923], [-1.923, 6.8, -1.923], [-9.616, 6.8, -1.923], [-1.923, 1.36, -1.923], [-7.693, 5.44, -1.923], [-3.846, 5.44, -1.923], [-11.539, 5.44, -1.923], [0.0, 5.44, -1.923], [-7.693, 4.08, 0.0], [-3.846, 4.08, 0.0], [-7.693, 9.519, 0.0], [0.0, 4.08, 0.0], [-5.77, 8.159, 0.0], [-5.77, 2.72, 0.0], [-9.616, 8.159, 0.0], [-1.923, 2.72, 0.0], [-5.77, 6.8, 1.923], [-1.923, 6.8, 1.923], [-9.616, 6.8, 1.923], [-1.923, 1.36, 1.923], [-7.693, 5.44, 1.923], [-3.846, 5.44, 1.923], [-11.539, 5.44, 1.923], [0.0, 5.44, 1.923], [-7.693, 4.08, 3.846], [-3.846, 4.08, 3.846], [-7.693, 9.519, 3.846], [0.0, 4.08, 3.846], [-5.77, 8.159, 3.846], [-5.77, 2.72, 3.846], [-9.616, 8.159, 3.846], [-1.923, 2.72, 3.846], [-5.792, 6.812, 5.767], [-1.924, 6.8, 5.756], [-9.609, 6.763, 5.763], [-1.923, 1.365, 5.738], [-7.692, 5.415, 5.775], [-3.87, 5.461, 5.806], [-11.554, 5.419, 5.828], [0.013, 5.449, 5.739], [-1.945, 2.808, 7.574], [0.062, 3.983, 7.557], [-5.771, 2.77, 7.635], [-5.802, 8.152, 7.698], [-7.734, 4.086, 7.729], [-9.597, 8.05, 7.72], [-7.741, 9.522, 7.816], [-3.868, 4.164, 7.802], [0.143, 5.384, 9.374], [-1.8, 6.714, 9.407], [-1.95, 1.485, 9.457], [-5.89, 6.873, 9.657], [-7.707, 5.379, 9.71], [-9.692, 6.753, 9.716], [-3.737, 5.326, 9.923], [-7.542, 10.56, 9.983], [-2.782, 2.993, 11.148], [-6.301, 8.708, 11.173], [-5.184, 2.444, 11.384], [-1.514, 5.242, 11.496], [1.162, 5.115, 11.518], [-7.643, 3.886, 11.546], [-0.522, 1.626, 11.555], [-4.439, 6.878, 11.607], [1.938, 2.664, 11.684], [-8.156, 9.987, 12.579], [-4.167, 4.276, 12.949], [0.246, 6.781, 13.28], [-7.674, 7.376, 13.308], [-1.699, 3.008, 13.416], [-10.145, 6.388, 13.421], [-2.602, 7.754, 13.505], [0.586, 3.818, 13.498], [-5.51, 9.097, 13.549], [-7.075, 4.986, 13.623], [-5.095, 6.516, 13.913], [-1.883, 5.32, 14.023], [-0.219, 1.633, 15.414], [-7.293, 9.952, 15.32], [-3.063, 3.044, 15.626], [-5.745, 4.423, 15.718], [-9.305, 8.426, 15.561], [-8.766, 5.68, 15.693], [1.48, 5.713, 15.712], [-4.071, 8.432, 15.759], [-6.536, 7.237, 15.842], [-1.343, 7.152, 15.946], [-3.58, 5.812, 15.858], [-0.624, 4.327, 15.893], [0.158, 6.47, 17.975], [-2.762, 7.877, 18.057], [-5.669, 9.211, 17.934], [3.04, 5.078, 17.842], [0.873, 3.72, 17.975], [-2.141, 5.177, 18.014], [-4.997, 6.511, 18.061], [-7.918, 7.82, 18.03], [-1.433, 2.411, 17.9], [-4.3, 3.786, 18.023], [-7.227, 5.166, 17.971], [-10.148, 6.534, 17.848], [-0.601, 4.556, 20.156], [-3.524, 5.909, 20.312], [-6.389, 7.289, 20.29], [2.336, 3.177, 20.265], [0.108, 1.867, 20.145], [-2.826, 3.218, 20.258], [-5.733, 4.583, 20.204], [-8.621, 5.929, 20.196], [1.73, 5.938, 20.182], [-1.223, 7.325, 20.275], [-4.108, 8.67, 20.292], [-6.995, 10.05, 20.186]]}}], "notes_on_the_results": {"notes": ["in all of its cells the two crystals have mixed, so the interface isn't abrupt: the barrier there is that of the mixed layer found, and not of the contact's own crystal and face, and the interface energy includes the heat of that reaction, as far as this thin cell and short search let it go", "the search could add or remove atoms at the chemical potentials given, as if from a reservoir, and the interface energy includes what that gained; had the two crystals been their only source, with pure elements left over, the same cells would give 0.20 J/m², or less if those elements reacted in turn"]}, "run_times": ["structure search with the learned potential PET-MAD, 7 runs (133 to 220 atoms): 415 to 1,228 s each on 16 vCPUs (AMD EPYC, Intel Xeon).", "r²SCAN relaxation in our DFT code, 4 runs (174 to 202 atoms): 214 to 287 s each on 16 vCPUs (AMD EPYC, Intel Xeon).", "r²SCAN single point in our DFT code (202 atoms): 1,833 s on 16 vCPUs (Intel Xeon).", "r²SCAN single point in our DFT code, 3 runs (174 to 187 atoms): 115 to 241 s each on 16 vCPUs (AMD EPYC)."]}